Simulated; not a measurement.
{"formula": "V4SiSb2", "space_group": "I4/mcm", "property": "phonon-limited electrical resistivity", "method": {"name": "An attempt at harmonic phonons and their coupling to the electrons by linear response in r²SCAN, without spin–orbit coupling, and then at the Boltzmann equation, whose result our own script scales to the converged plasma energy", "program": "dft", "known_error": "In our tests it gave 0.35 to 1.6 times the measured resistivities of 37 compounds, and typically 0.85 times."}, "notes": ["Spin fluctuations are left out, and if they are strong here they would add to the resistivity.", "The remaining notes are on the crystal's structure and ground state.", "r²SCAN can give a metal moments that are too large, or that the real one lacks, and can choose the wrong order."], "caution": "Some of these results are doubtful; see the notes after them.", "structure": {"cell": {"a": 10.024, "c": 4.718}, "sites": [["V", "16k", 0.0801, 0.2062, 0], ["Si", "4a", 0, 0, 0.25], ["Sb", "8h", 0.1483, 0.6483, 0]], "relaxed_in": "r²SCAN", "starting_structure": "a calculated one from the Materials Project"}, "values": {"resistivity_300K_microohm_cm": null}, "ground_state": {"method": "r²SCAN", "program": "dft", "energy_above_hull_meV_per_atom": 8, "magnetic_order": "antiferromagnetic"}, "notes_on_the_results": {"notes": ["No value is given. The ground state has moments, which a run in PBEsol didn't keep, and this calculation is of the crystal without them.", "The run's numbers follow all the same. They may be far off.", "The DFT code relaxed the crystal again in r²SCAN, where its volume is 4.8% smaller. Linear response gave its harmonic phonons and their coupling to the electrons, on a mesh that stands for a supercell 14 Å wide. The electrons' smearing of 0.4 eV, with which the phonons were calculated, can hide a weak charge-density wave. For the sums over the Fermi surface, the phonons and their coupling were interpolated onto a much denser mesh.", "By the Boltzmann equation, phonons give a perfect crystal 104 μΩ cm at 300 K, as the inverse of its mean conductivity. It is 158 in the plane of a and b, and 61.8 along c.", "Carriers, in r²SCAN: a plasma energy of 2.65 eV, 0.89 states per eV per atom at the Fermi level, and a root mean square speed of 0.22 × 10⁶ m/s. The plasma energy is a root mean square over directions. It is 2.23 in the plane of a and b, and 3.33 along c. The density of states is averaged over much less than 0.1 eV, and a mean over that range differs from it.", "Scattering: λ = 0.68, and λ_tr = 0.64 with each collision counted by how much it turns the current. Half of λ_tr comes from phonons under 18.9 meV. The lifetime, by Drude's formula, is 6.70 fs.", "In μΩ cm, the resistivity is 1207 λ_tr over the square of the plasma energy in eV, times 0.94 for how fully 300 K excites the phonons, and times 1.01 for the rest: the current favours the states that scatter least, and the bands change within kT of the Fermi level. With only the temperature and the phonons' excitation changed, as in Ziman's formula, it rises by 0.375% per K at 300 K, and falls to 14.1 μΩ cm at 77 K, where that formula errs high. Half of the resistivity at 77 K comes from phonons under 13.8 meV.", "The mean free path, weighted by the current, is 1.78 nm. That is so short that a real crystal's resistivity would begin to saturate, below this value. A square wire 8 nm wide along c, the best of three directions at right angles, would have 70.5 μΩ cm, if its walls scatter every electron diffusely. Wires in other directions may differ: in our two tests on cubic metals, they gave up to 7% more in NiAl, and about twice as much in ReO₃.", "By Drude's formula, the resistivity is scaled from the plasma energy on the Fermi surface's mesh to the converged one. The mean free path isn't scaled, and its change with the mesh isn't given. With an eighth of the points on the mesh for the Fermi surface, the resistivity comes out within 1%, and the wire's differs by 1%. The full mesh's density of states is within 3% of the converged one. The phonons' own mesh wasn't refined. The phonons were calculated directly at none of the wavevectors that would double the primitive cell, so an instability there could be missed."]}, "run_times": {"this_property": ["r²SCAN single point, 2 runs (14 atoms): 12 s (45 k-points) and 34 s (375 k-points) on 4 vCPUs (Intel Xeon).", "r²SCAN relaxation (14 atoms, 160 k-points, 7 steps): 14 s on 16 vCPUs (Intel Xeon).", "r²SCAN DFPT electron–phonon coupling with its ground state, Boltzmann resistivity and Eliashberg equations (14 atoms, 6×6×6 k-mesh, 3×3×3 q-mesh, 18×18×18 fine k- and q-mesh): 33 min on 60 vCPUs (Intel Xeon).", "Together these used 33 vCPU-hours."]}}